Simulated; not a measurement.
{"formula": "Ga2O3", "space_group": "C2/m", "property": "the electronic and static permittivities, Born charges and optical vibrations at Γ", "method": {"name": "the dielectric response, starting from the crystal as relaxed in r²SCAN+rVV10", "program": "our DFT code", "run_in": "r²SCAN+rVV10", "as_run": ["Our DFT code calculated the response to a field by perturbation theory in r²SCAN, and the vibrations at Γ from displacements in r²SCAN+rVV10, for the relaxed crystal."], "by_quantity": ["birefringence: r²SCAN, of the electrons alone, at long wavelengths; in size", "electronic permittivity: r²SCAN", "refractive index: r²SCAN, of the electrons alone, at long wavelengths"], "in_general": "Perturbation theory gives the electronic permittivity and, except in most magnets, the Born charges. Where it can't take the ground state's functional, another stands in. Harmonic vibrations give the ions' part. Against measurements, r²SCAN's electronic permittivity was typically 5% off (HSE06's 2%), at worst 31% high or 66% low, and the top frequency 3%. Across 120 crystals, r²SCAN's static permittivity was typically 4% off below 20, and 21% above. Our DFT code gives the electrons' response and force constants. A repeat uses VASP. Our own scripts take slopes where runs give only forces or Berry phases, impose symmetry and sum rules, find the modes, and apply Gonze and Lee's formulas."}, "notes": ["Our DFT code calculated the response to a field by perturbation theory in r²SCAN, and the vibrations at Γ from displacements in r²SCAN+rVV10, for the relaxed crystal."], "values": {"electronic_permittivity": "3.76 (in r²SCAN)", "static_permittivity": 10.9, "refractive_index": "1.94 (in r²SCAN)", "birefringence": "0.032 (in r²SCAN)", "lowest_optical_vibration_at_Γ_in_cm⁻¹": 111, "highest_vibration_at_Γ_without_the_longitudinal_shift_in_cm⁻¹": 768, "highest_vibration_at_Γ_with_the_longitudinal_shift_in_cm⁻¹": 796}, "structure": {"cell": {"a": 12.205, "b": 3.033, "c": 5.797, "beta": 103.82}, "sites": [["Ga", "4i", 0.0909, 0, 0.295], ["Ga", "4i", 0.3411, 0, 0.1858], ["O", "4i", 0.1655, 0, 0.6091], ["O", "4i", 0.173, 0, 0.0625], ["O", "4i", 0.4964, 0, 0.7555]], "relaxed_in": "r²SCAN+rVV10", "starting_structure": "a measured one from the Crystallography Open Database"}, "notes_on_the_results": {"notes": ["Electronic permittivity ε∞, with the ions held: 3.81 along b, and from 3.69 to 3.79 in the plane of a and c, with a mean of 3.76. Well below the gap and above the vibrations, the mean gives a refractive index of 1.940, and the birefringence is 0.032.", "Born charges in e, as means over directions: Ga1 +2.90 (principal values +2.65, +2.89 and +3.15), Ga2 +3.27, O1 −2.02 (principal values −2.48, −2.11 and −1.48), O2 −2.17 (principal values −2.48, −2.05 and −1.97), O3 −1.98 (principal values −2.32, −2.25 and −1.36).", "Static permittivity, with the ions free and the cell held: 10.2 along b, and from 9.89 to 12.5 in the plane of a and c, with a mean of 10.9. Of the 7.12 that the ions add to the mean, 1.94 comes from the vibration at 205 cm⁻¹ (kinetic energy 85% O and 15% Ga), 1.11 from that at 303 cm⁻¹ (92% O) and 1.06 from that at 434 cm⁻¹ (86% O and 14% Ga). The polar vibrations' mean frequency, weighted by what each adds and taken over inverse squares, is 288 cm⁻¹.", "Optical vibrations at Γ, without the longitudinal shift, run from 111 to 768 cm⁻¹, and number 27. The lowest one's kinetic energy is 90% Ga, and the highest one's 98% O. With the field that a long polar wave brings, the highest frequency in any direction is 796 cm⁻¹, and that vibration's kinetic energy is 86% O and 14% Ga."]}, "run_times": {"this_calculation": ["Our DFT code, r²SCAN+rVV10 finite-difference Γ-point phonons with their ground state (10 atoms, 96 k-points): 4.9 min on 16 vCPUs (Intel Xeon).", "Our DFT code, r²SCAN DFPT permittivity and Born charges with their ground state (10 atoms, 96 k-points, 10×10×10 k-mesh for the field's response in a reduced basis): 4.8 min on 16 vCPUs (Intel Xeon).", "Together these used 2.6 vCPU-hours."]}}